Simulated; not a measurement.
{"material": "amorphous Si₃N₄", "defect": "Co in place of Si", "method": "These results are calculated by density functional theory, in the hybrid HSE06 unless a key names another functional. The film is modelled by 6 periodic cells, with no surface, which were chosen from 32 for a low energy, a wide gap and few dangling bonds. First learned NEP potentials quenched them from the melt at about 20 K/ps and a chosen density, with springs against gas molecules, and the learned PET-MAD-S 1.6 annealed those. r²SCAN then aged each by keeping whichever of over 100 local disturbances lowered it, and r²SCAN+rVV10 relaxed it to zero stress. Plain r²SCAN then relaxed its atoms once more. Each site is a random Si atom of a cell. The film only relaxes about the defect, and isn't melted or annealed with it, so an impurity that was there during growth may be bonded otherwise. Our plane-wave PAW DFT code relaxed each charge at fixed volume and spin, first in r²SCAN (500 eV) from distorted starts and from the neighbouring charges' structures, and then in HSE06 (450 eV) from the best of those, and at some sites also from the bond that two holes make in the cell with nothing added, at Γ. Spin–orbit coupling and zero-point motion are left out. Charged cells have Kumagai and Oba's correction, and vertical levels that of Gake et al., both in our own code, with the film's dielectric constants from perturbation theory in r²SCAN, at Γ in one to three of its cells. A carrier that is trapped away from the defect gets a point charge of its own, even in a neutral cell. Where such a neutral has one pair and no spin, the defect's point charge is shifted by the dipole of the ions' moves. With a distant carrier the correction is rough, and can be off by more than the error stated below.", "known_error": "In our tests, mostly on vacancies, H and main-group guests in oxides and nitrides, a site's thermodynamic level in HSE06 moved by 0.05 eV in VASP at the same structures (root mean square), by 0.2 in a cell four times as large, and by 0.2 with 60% more starts, which moved a mean of six sites by 0.1. Most hardly moved, and a few by 1 eV or more. Those starts moved HSE06's vertical levels by 0.4 eV, and formation energies in both HSE06 and r²SCAN by 0.2, apart from two sites in Si₃N₄. Where we compared them, HSE06's gaps of such cells lay from about 1.5 eV under measured ones (SiO₂ and AlN) to about 1 over (Nb₂O₅), so whether a level near an edge is in a real film's gap isn't settled.", "check_against_measurements": "We found no measured level of an identified defect in an amorphous nitride. In HSE06, eleven vertical levels in amorphous oxides were 0.9 eV from measured absorption, photoemission and detrapping energies (root mean square), which misses our bar of 0.6, though an absorption also has the attraction that these leave out. The error in a change was 1.2 eV, against 2.1 for predicting none. HSE06's thermodynamic levels in two silicate glasses failed against redox potentials in melts: under 80% of pairs were in order, and changes were worse than predicting none. A melt compensates each charge and these cells don't, and the errors follow the defect's charge, by about 1 eV for each unit.", "definitions": "A level is the Fermi level at which two relaxed charges are equal in energy, whatever barrier lies between them. A vertical level keeps the atoms of its first charge, and has no attraction between electron and hole. Each method's edges are its own highest filled and lowest empty levels of the same cell with nothing added. They can be tail states, and they and the film's own traps can lie on the miscoordinated atoms that a fast quench leaves. U is the level at which a charge gains an electron less that at which it loses one. It is given only at sites where every carrier is on or beside the defect, and the spin on the Co changes in both steps with no bond between anions made or broken, so its mean needn't be the difference of the mean levels. A carrier counts as spread if under about half of it lies in a sphere of 15 atoms' volume. So small a cell can't hold a shallow, hydrogen-like state. A state with no unpaired electron is spin-restricted. Each method has its own state of each charge, which is the lowest that it found before any correction, except that one with a spread carrier has to be 0.7 eV lower to count, and one with a carrier trapped elsewhere 0.5 eV. Charges that weren't tried can be lower, as the film itself can trap further carriers. A bond is any contact within 0.45 Å of the covalent radii's sum that no third atom bridges at over 80°. But two cations, or two anions, that have two N or O neighbours in common count as bonded only if they share a filled orbital near the gap. Formation energies have the Fermi level at the method's own valence edge, and exchange atoms with fcc Co and Si. They leave out what the glass itself gained, where undoing the defect shows a gain. If the Co held all the change, its formal valence would be the charge plus 4.", "charges_tried": ["+1", "0", "−1", "−2", "−3"], "sites": 6, "levels": [{"charges": "+1/0", "above_valence_edge_in_hse06_ev": null, "below_conduction_edge_in_hse06_ev": null, "above_valence_edge_by_site_in_hse06_ev": [1.06, 0.0, null, null, 0.7, -0.17], "above_valence_edge_where_all_carriers_are_on_or_beside_the_defect_in_hse06_ev": {"mean": 0.0, "sites": 1}, "above_valence_edge_in_r2scan_ev": null, "notes_on_hse06": ["At 2 of the 6 sites a carrier lies mainly on the film's atoms beyond the defect's first neighbours at charge +1, in a trap that the film has anyway or that the defect made.", "At 2 of the 6 sites there is no value, as at charge +1 two holes may do better in the bond that they make in the cell with nothing added, which the search didn't settle.", "At 1 of the 6 sites it lies below the valence edge, so charge +1 is at best metastable.", "At 1 of the 6 sites a carrier lies mainly on the film's atoms beyond the defect's first neighbours at charge +1 and 0, in a trap that the film has anyway or that the defect made."]}, {"charges": "0/−1", "above_valence_edge_in_hse06_ev": {"mean": 0.62, "standard_deviation": 0.12, "sites": 6}, "below_conduction_edge_in_hse06_ev": {"mean": 3.59, "standard_deviation": 0.25, "sites": 6}, "above_valence_edge_by_site_in_hse06_ev": [0.45, 0.71, 0.63, 0.59, 0.78, 0.53], "above_valence_edge_where_all_carriers_are_on_or_beside_the_defect_in_hse06_ev": {"mean": 0.64, "standard_deviation": 0.14, "sites": 4}, "above_valence_edge_in_r2scan_ev": {"mean": 0.35, "standard_deviation": 0.28, "sites": 6}, "notes_on_hse06": ["At 3 of the 6 sites the spin changes on the atoms beside the Co, and hardly on the Co itself.", "At 2 of the 6 sites a carrier lies mainly on the film's atoms beyond the defect's first neighbours at charge 0, in a trap that the film has anyway or that the defect made."]}, {"charges": "−1/−2", "above_valence_edge_in_hse06_ev": {"mean": 1.73, "standard_deviation": 0.35, "sites": 6}, "below_conduction_edge_in_hse06_ev": {"mean": 2.48, "standard_deviation": 0.37, "sites": 6}, "above_valence_edge_by_site_in_hse06_ev": [1.7, 1.8, 2.18, 1.22, 2.03, 1.46], "above_valence_edge_in_r2scan_ev": {"mean": 1.47, "standard_deviation": 0.3, "sites": 6}}, {"charges": "−2/−3", "above_valence_edge_in_hse06_ev": {"mean": 4.03, "standard_deviation": 0.44, "sites": 6}, "below_conduction_edge_in_hse06_ev": {"mean": 0.18, "standard_deviation": 0.5, "sites": 6}, "above_valence_edge_by_site_in_hse06_ev": [3.97, 3.73, 4.66, 4.42, 3.49, 3.88], "above_valence_edge_where_all_carriers_are_on_or_beside_the_defect_in_hse06_ev": {"mean": 4.17, "standard_deviation": 0.44, "sites": 4}, "above_valence_edge_in_r2scan_ev": {"mean": 3.17, "standard_deviation": 0.38, "sites": 6}, "notes_on_hse06": ["At 2 of the 6 sites a carrier lies mainly on the film's atoms beyond the defect's first neighbours at charge −3, in a trap that the film has anyway or that the defect made.", "At 2 of the 6 sites it lies above the conduction edge, so charge −3 is at best metastable."]}, {"charges": "+1/−1", "above_valence_edge_in_hse06_ev": null, "below_conduction_edge_in_hse06_ev": null, "above_valence_edge_by_site_in_hse06_ev": [0.75, 0.36, null, null, 0.74, 0.18], "above_valence_edge_where_all_carriers_are_on_or_beside_the_defect_in_hse06_ev": {"mean": 0.36, "sites": 1}, "above_valence_edge_in_r2scan_ev": null, "notes_on_hse06": ["At 3 of the 6 sites a carrier lies mainly on the film's atoms beyond the defect's first neighbours at charge +1, in a trap that the film has anyway or that the defect made.", "At 2 of the 6 sites there is no value, as at charge +1 two holes may do better in the bond that they make in the cell with nothing added, which the search didn't settle."]}], "vertical_levels": [{"from_charge": "0", "to_charge": "−1", "above_valence_edge_in_hse06_ev": {"mean": 1.4, "standard_deviation": 0.22, "sites": 4}, "below_conduction_edge_in_hse06_ev": {"mean": 2.91, "standard_deviation": 0.3, "sites": 4}, "above_valence_edge_by_site_in_hse06_ev": [1.1, 1.63, 1.4, null, 1.46, null], "notes_on_hse06": ["At 2 of the 6 sites there is no value, as a carrier lay away from the defect, the orbital nearest the gap wasn't the defect's, the changed state wasn't found on it, or a calculation failed. Any mean leaves such sites out."]}, {"from_charge": "−1", "to_charge": "0", "above_valence_edge_in_hse06_ev": {"mean": 0.13, "sites": 1}, "below_conduction_edge_in_hse06_ev": {"mean": 4.06, "sites": 1}, "above_valence_edge_by_site_in_hse06_ev": [null, null, 0.13, null, null, null], "notes_on_hse06": ["At 5 of the 6 sites there is no value, as a carrier lay away from the defect, the orbital nearest the gap wasn't the defect's, the changed state wasn't found on it, or a calculation failed. Any mean leaves such sites out."]}, {"from_charge": "−1", "to_charge": "−2", "above_valence_edge_in_hse06_ev": {"mean": 2.42, "standard_deviation": 0.36, "sites": 6}, "below_conduction_edge_in_hse06_ev": {"mean": 1.79, "standard_deviation": 0.34, "sites": 6}, "above_valence_edge_by_site_in_hse06_ev": [2.56, 2.5, 2.79, 1.85, 2.69, 2.11]}, {"from_charge": "−2", "to_charge": "−1", "above_valence_edge_in_hse06_ev": {"mean": 1.05, "standard_deviation": 0.29, "sites": 6}, "below_conduction_edge_in_hse06_ev": {"mean": 3.16, "standard_deviation": 0.32, "sites": 6}, "above_valence_edge_by_site_in_hse06_ev": [1.04, 1.11, 1.32, 0.6, 1.37, 0.85]}, {"from_charge": "−2", "to_charge": "−3", "above_valence_edge_in_hse06_ev": {"mean": 5.07, "standard_deviation": 0.11, "sites": 2}, "below_conduction_edge_in_hse06_ev": {"mean": -0.77, "standard_deviation": 0.13, "sites": 2}, "above_valence_edge_by_site_in_hse06_ev": [null, 5.15, null, 4.99, null, null], "notes_on_hse06": ["At 4 of the 6 sites there is no value, as a carrier lay away from the defect, the orbital nearest the gap wasn't the defect's, the changed state wasn't found on it, or a calculation failed. Any mean leaves such sites out.", "At 2 of the 6 sites it lies within the conduction band."]}, {"from_charge": "−3", "to_charge": "−2", "above_valence_edge_in_hse06_ev": {"mean": 2.98, "standard_deviation": 0.89, "sites": 4}, "below_conduction_edge_in_hse06_ev": {"mean": 1.2, "standard_deviation": 0.85, "sites": 4}, "above_valence_edge_by_site_in_hse06_ev": [null, 2.67, 3.72, 3.67, null, 1.87], "notes_on_hse06": ["At 2 of the 6 sites there is no value, as a carrier lay away from the defect, the orbital nearest the gap wasn't the defect's, the changed state wasn't found on it, or a calculation failed. Any mean leaves such sites out."]}], "u_by_charge_in_hse06_ev": {"−1": {"mean": 1.55, "sites": 1}, "−2": {"mean": 2.51, "standard_deviation": 0.52, "sites": 4}}, "states_in_hse06": [{"charge": "+1", "sites_by_where_its_carriers_lie": null, "sites_where_it_is_the_lowest_of_the_charges_tried_somewhere_in_the_gap": 3, "sites_where_the_lowest_charge_is_unknown_as_one_has_no_energy": 2, "sites_by_unpaired_electrons": null, "sites_by_element_with_most_spin": null, "sites_with_a_new_bond_between_anions": null, "the_guests_spin_and_bonds_are_of": null, "spin_on_the_added_Co_where_the_state_has_unpaired_electrons": null, "bonds_of_the_added_Co": null, "formation_energy_in_r2scan_ev": null}, {"charge": "0", "sites_by_where_its_carriers_lie": {"on or beside the defect": 4, "some trapped elsewhere in the film": 2}, "sites_where_it_is_the_lowest_of_the_charges_tried_somewhere_in_the_gap": 3, "sites_where_the_lowest_charge_is_unknown_as_one_has_no_energy": 2, "sites_by_unpaired_electrons": {"5": 3, "3": 2, "1": 1}, "sites_by_element_with_most_spin": {"Co": 6}, "the_guests_spin_and_bonds_are_of": "the 4 of these sites with no carrier elsewhere", "spin_on_the_added_Co_where_the_state_has_unpaired_electrons": {"mean": 2.5, "standard_deviation": 0.93, "sites": 4}, "bonds_of_the_added_Co": {"N": {"mean_number": 4.0, "mean_length_angstrom": 1.9}}, "formation_energy_in_r2scan_ev": {"mean": 4.69, "standard_deviation": 0.49, "sites": 6}}, {"charge": "−1", "sites_by_where_its_carriers_lie": {"on or beside the defect": 6}, "sites_where_it_is_the_lowest_of_the_charges_tried_somewhere_in_the_gap": 4, "sites_where_the_lowest_charge_is_unknown_as_one_has_no_energy": 2, "sites_by_unpaired_electrons": {"4": 6}, "sites_by_element_with_most_spin": {"Co": 6}, "spin_on_the_added_Co_where_the_state_has_unpaired_electrons": {"mean": 2.97, "standard_deviation": 0.04, "sites": 6}, "bonds_of_the_added_Co": {"N": {"mean_number": 4.0, "mean_length_angstrom": 1.93}}, "formation_energy_in_r2scan_ev": {"mean": 5.04, "standard_deviation": 0.71, "sites": 6}}, {"charge": "−2", "sites_by_where_its_carriers_lie": {"on or beside the defect": 6}, "sites_where_it_is_the_lowest_of_the_charges_tried_somewhere_in_the_gap": 4, "sites_where_the_lowest_charge_is_unknown_as_one_has_no_energy": 2, "sites_by_unpaired_electrons": {"3": 6}, "sites_by_element_with_most_spin": {"Co": 6}, "spin_on_the_added_Co_where_the_state_has_unpaired_electrons": {"mean": 2.62, "standard_deviation": 0.03, "sites": 6}, "bonds_of_the_added_Co": {"N": {"mean_number": 4.0, "mean_length_angstrom": 1.98}}, "formation_energy_in_r2scan_ev": {"mean": 6.51, "standard_deviation": 0.93, "sites": 6}}, {"charge": "−3", "sites_by_where_its_carriers_lie": {"on or beside the defect": 4, "some trapped elsewhere in the film": 2}, "sites_where_it_is_the_lowest_of_the_charges_tried_somewhere_in_the_gap": 4, "sites_where_the_lowest_charge_is_unknown_as_one_has_no_energy": 2, "sites_by_unpaired_electrons": {"2": 5, "4": 1}, "sites_by_element_with_most_spin": {"Co": 6}, "the_guests_spin_and_bonds_are_of": "the 4 of these sites with no carrier elsewhere", "spin_on_the_added_Co_where_the_state_has_unpaired_electrons": {"mean": 2.01, "standard_deviation": 0.09, "sites": 4}, "bonds_of_the_added_Co": {"N": {"mean_number": 4.0, "mean_length_angstrom": 2.03}, "Si": {"mean_number": 0.2, "mean_length_angstrom": 2.28}}, "formation_energy_in_r2scan_ev": {"mean": 9.68, "standard_deviation": 1.04, "sites": 6}}], "film": {"cells": 6, "atoms_in_a_cell": {"N": 64, "Si": 48}, "atoms_of_all_its_cells_by_number_of_bonds_in_r2scan": {"N": {"2": 9, "3": 355, "4": 20}, "Si": {"4": 277, "5": 11}}, "density_in_r2scan_rvv10_g_per_cm3": 3.07, "static_dielectric_constant_in_r2scan": 8.51, "electronic_dielectric_constant_in_r2scan": 4.21, "gap_in_hse06_ev": 4.21, "gap_in_r2scan_ev": 3.29, "cells_found_to_trap_one_hole_stably_with_nothing_added_in_hse06": "6 of 6", "level_of_that_hole_above_valence_edge_in_hse06_ev": {"mean": 0.37, "standard_deviation": 0.08, "sites": 6}, "cells_found_to_trap_one_electron_stably_with_nothing_added_in_hse06": "6 of 6", "level_of_that_electron_above_valence_edge_in_hse06_ev": {"mean": 3.05, "standard_deviation": 0.23, "sites": 6}}, "run_times": ["a batch of r²SCAN relaxations in our DFT code, 110 runs (112 atoms): 10 to 1,033 s each on 16 vCPUs (AMD EPYC, Intel Xeon).", "a batch of HSE06 relaxations in our DFT code, 45 runs (112 atoms): 22 to 1,317 s each on 16 vCPUs (AMD EPYC, Intel Xeon).", "a batch of HSE06 single points in our DFT code, 6 runs (112 atoms): 172 to 434 s each on 16 vCPUs (AMD EPYC).", "a further HSE06 relaxation in our DFT code, 2 runs (112 atoms): 141 to 187 s each on 16 vCPUs (Intel Xeon).", "a further HSE06 relaxation in our DFT code, 6 runs (112 atoms): 312 to 662 s each on 8 vCPUs (Intel Xeon).", "a further r²SCAN relaxation in our DFT code, 2 runs (112 atoms): 34 to 51 s each on 16 vCPUs (Intel Xeon).", "a further r²SCAN relaxation in our DFT code, 2 runs (112 atoms): 148 to 151 s each on 8 vCPUs (Intel Xeon)."]}